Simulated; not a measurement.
{"formula": "P4O8", "space_group": "C2/c", "property": "refractive index and optical absorption", "method": {"name": "r²SCAN+rVV10 by independent particles, moved to HSE06's gap, without excitons, local fields, phonons or spin–orbit coupling", "program": "dft", "known_error": "In our tests on three crystals of molecules or rare-gas atoms the refractive index was 6 to 9% too high, partly because their relaxed cells are denser than the measured ones."}, "notes": ["The onsets rest on HSE06's gap, which is too narrow in such crystals, and leave out excitons, which lower a real edge and so take back much of that error, or reverse it. In our two tests, that gap lay 0.3 and 0.4 eV above the measured edge of absorption.", "The remaining notes are on the crystal's structure and ground state.", "In a crystal of molecules, the gap in r²SCAN+rVV10 was typically 35 to 45% narrower than by G₀W₀ in our tests."], "structure": {"cell": {"a": 9.566, "b": 10.094, "c": 6.623, "beta": 97.73}, "sites": [["P", "8f", 0.0375, 0.1822, 0.04], ["P", "8f", 0.1438, 0.3862, 0.3281], ["O", "4e", 0, 0.115, 0.25], ["O", "4e", 0, 0.4654, 0.25], ["O", "8f", 0.0971, 0.2924, 0.4984], ["O", "8f", 0.1607, 0.2905, 0.1444], ["O", "8f", 0.2383, 0.0271, 0.6055]], "relaxed_in": "r²SCAN+rVV10", "starting_structure": "a calculated one from the Materials Project"}, "values": {"refractive_index_at_long_wavelengths": 1.69, "electronic_permittivity": 2.86, "refractive_index_at_589_nm": 1.71, "refractive_index_at_589_nm_by_polarisation": {"at 16° from c": 1.67, "along b": 1.72, "at 24° from a": 1.75}, "birefringence_at_long_wavelengths": 0.079, "birefringence_at_589_nm": 0.084, "abbe_number": 49, "onset_of_direct_absorption_at_1_per_μm_eV": 5.65, "onset_above_band_gap_eV": 0.02, "onset_of_direct_absorption_at_10_per_μm_eV": 6.39, "direct_absorption_at_589_nm_per_μm": 0, "efficiency_of_an_ideal_solar_cell_0.5_μm_thick_by_direct_absorption_percent": 0.0}, "ground_state": {"method": "r²SCAN+rVV10", "program": "dft", "energy_above_hull_meV_per_atom": 75, "magnetic_order": "none"}, "notes_on_the_results": {"notes": ["Every transition is moved up by 1.05 eV, which makes the least direct gap 5.65 eV, as in HSE06. That is also its band gap, to within 0.02 eV.", "The transition across r²SCAN+rVV10's least direct gap, at Γ, is weak: its Kane energy 2|p|²/m is 0.59 eV, as a mean over polarisations. The first transition at that point whose mean Kane energy is 1 eV or more lies 0.81 eV higher.", "Some polarisation reaches 1 per μm at 5.65 eV, and at 6.39 eV all of them do, a spread of 0.74 eV. The first polarisation lies at 15° from c and the last along b, 90° apart.", "Up to 13 eV, the mean ε₂, smoothed by 0.1 eV, has peaks of 2.2 at 6.9 eV, 3.1 at 8.7 eV and 2.9 at 12.3 eV.", "The remaining notes are on the crystal's structure and ground state.", "Another structure of this formula, one built by analogy in space group Pnma, whose strongest bonds, judged by their lengths, form layers, lies 66 meV per atom below the crystal."]}, "run_times": {"this_property": ["HSE06 single point with band energies (24 atoms, 16 k-points, bands at 1 k-point): 22 s on 16 vCPUs (AMD EPYC).", "r²SCAN+rVV10 single point with independent-particle optics (24 atoms, 54 k-points, 138 bands, k·p interpolation between the k-points): 47 s on 16 vCPUs (Intel Xeon).", "r²SCAN+rVV10 single point with independent-particle optics (24 atoms, 54 k-points, 1 k-point for the optics, 45 empty bands): 24 s on 16 vCPUs (Intel Xeon).", "Together these used 25 vCPU-minutes."]}}